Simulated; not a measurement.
{"formula": "Ga3AlP4", "space_group": "P-43m", "property": "a dopant's or impurity's charge states, levels and formation energy", "of": {"defect": "Ca on Ga's site"}, "series": ["Guests on Ga's site in Ga3AlP4 (P-43m)", "Ca on Ga's site in different crystals"], "results": {"r²SCAN": {"method": {"name": "r²SCAN supercell at one k-point, searched from several starting structures in PBEsol, corrected for its size, and set against HSE06's band edges, with the energies of the states that are stable or nearly so from a larger supercell of 96 atoms", "program": "VASP 6.6.1 for the supercells and the alignment of the band edges, and our DFT code for the host's permittivities, gap in HSE06 and competing phases, with our own scripts for the search, the relaxations and the size correction", "known_error": "As it's run here, 23 levels of single acceptors were 0.20 eV from measured ones on average, or 48% of their mean depth, and mostly too deep. It gave no value for 1 more, which may be the harder ones. The tests of the method as it's run here weren't blind: the calculation, and our rules for which values count, were refined after results on those cases had been seen, though nothing was fitted to them. With earlier builds and no larger supercell, a blind test missed our pass mark on 15 acceptors, whose depths were 0.20 eV from measured ones on average (75% of the mean depth), and mostly too large. Formation energies were checked only for 8 interstitial 3d metals in Si, and were 0.43 eV (16%) from measured ones on average, and mostly too low.", "formation_energies": "They are VASP's, all lowered by 0.03 eV, which is our DFT code's difference from it on single points at a charge of −1, each with its own elements. That is because VASP's PAW files here are lighter."}, "values": {"host_band_gap_in_HSE06_eV": 2.29, "stable_charges": [0, -1], "transition_levels": [{"charges": "0/-1", "above_valence_band_eV": 0.38, "below_conduction_band_eV": 1.91}], "formation_energy_with_fermi_level_at_valence_band_top_eV": {"0": 2.97, "-1": 3.34}, "formation_energy_with_fermi_level_in_mid_gap_eV": 2.2, "growth_for_these_energies": {"favours_the_defect": "most", "chemical_potentials_from_elements_at_0_K_eV": {"Ca": -2.4, "Ga": -0.81}, "in_equilibrium_with": ["solid GaP from the Materials Project", "solid AlP from the Materials Project", "solid Ca₅P₈ from the Materials Project", "solid Ca₃Al₂P₄ from the Materials Project"]}, "unpaired_electrons": {"0": 1, "-1": 0}}, "bader_charges": {"method": "Bader's partition of r²SCAN's density in our DFT code, on VASP's structures and spins, in units of e. They are usually much smaller than formal charges.", "by_the_cell's_charge": {"0": {"guest": 1.42, "atom_that_it_replaces": 0.92, "nearest_neighbours": [{"element": "P", "count": 4, "mean_charge": -1.39, "in_the_perfect_crystal": -1.24}]}, "−1": {"guest": 1.41, "atom_that_it_replaces": 0.92, "nearest_neighbours": [{"element": "P", "count": 4, "mean_charge": -1.49, "in_the_perfect_crystal": -1.24}]}}}, "second_code": {"method": "Our DFT code repeated the stable states in r²SCAN as single points on VASP's structures and spins, with its own PAW files and its own energies of the elements. It then searched each for a lower electronic state, with the spin free and the atoms held. The structures, the band edges, any change in a larger supercell and any hydrogen-like estimate are taken from the first calculation, so those aren't checked.", "levels_above_valence_band": {"(0/−1)": {"VASP_eV": 0.38, "dft_eV": 0.36, "difference_as_percent_of_the_gap": -0.8}}, "formation_energy_from_the_elements_in_mid_gap": {"VASP_eV": 0.64, "dft_eV": 0.61, "difference_as_percent": -5.2}, "search_by_charge": {"0": "It found no state more than 0.05 eV lower.", "−1": "It found no state more than 0.05 eV lower."}}}, "HSE06": {"method": {"name": "HSE06 supercell at one k-point, with the atoms relaxed from where r²SCAN left them after a search in PBEsol, and corrected for its size, with r²SCAN's changes of energy in a larger supercell of 96 atoms", "program": "Our DFT code, after the semilocal runs in VASP 6.6.1, with our own scripts for the search, the relaxations and the size correction", "known_error": "As it's run here, 22 levels of single acceptors were 0.12 eV from measured ones on average, or 29% of their mean depth. It gave no value for 2 more, which may be the harder ones. The tests of the method as it's run here weren't blind: the calculation, and our rules for which values count, were refined after results on those cases had been seen, though nothing was fitted to them."}, "values": {"host_band_gap_eV": 2.29, "stable_charges": [0, -1], "transition_levels": [{"charges": "0/-1", "above_valence_band_eV": 0.27, "below_conduction_band_eV": 2.02}], "capture_of_a_carrier": {"charge_before": 0, "captures": "electron", "zero_phonon_line_eV": 2.02, "relaxation_energy_eV": 0.23, "mean_phonon_energy_meV": 30, "huang_rhys_factor": 7.9, "classical_barrier_to_nonradiative_capture_eV": 3.38, "emission_peak_if_radiative_eV": 1.78, "emission_width_at_300_K_eV": 0.27}}}, "DD-RSH-CAM": {"method": {"name": "DD-RSH-CAM supercell at one k-point, with the atoms relaxed from where r²SCAN left them after a search in PBEsol, and also from where the other hybrid did, and corrected for its size, with r²SCAN's changes of energy in a larger supercell of 96 atoms", "program": "Our DFT code, after the semilocal runs in VASP 6.6.1, with our own scripts for the search, the relaxations and the size correction", "known_error": "As it's run here, 20 levels of single acceptors were 0.53 eV from measured ones on average, or 122% of their mean depth, and mostly too deep. We count that as a miss. It gave no value for 4 more, which may be the harder ones. The tests of the method as it's run here weren't blind: the calculation, and our rules for which values count, were refined after results on those cases had been seen, though nothing was fitted to them."}, "values": {"host_band_gap_eV": 2.37, "stable_charges": [0, -1], "transition_levels": [{"charges": "0/-1", "above_valence_band_eV": 0.38, "below_conduction_band_eV": 1.99}], "capture_of_a_carrier": {"charge_before": 0, "captures": "electron", "zero_phonon_line_eV": 1.99, "relaxation_energy_eV": 0.22, "mean_phonon_energy_meV": 29, "huang_rhys_factor": 7.8, "classical_barrier_to_nonradiative_capture_eV": 3.54, "emission_peak_if_radiative_eV": 1.77, "emission_width_at_300_K_eV": 0.26}}}}, "formation_energy_from_the_elements_in_mid_gap": {"about": "The guest comes from its element at 0 K, and any atom that it replaces returns to its own, so no compound limits their chemical potentials. The Fermi level is in the middle of HSE06's gap, and each method has its own lowest charge there. The elements have r²SCAN's structures and magnetic orders in each method, but for weak moments and moves worth under 0.05 eV, and any change that r²SCAN found in a larger supercell is added in each. Unless it's noted otherwise, the r²SCAN and rev-vdW-DF2 values are VASP's, shifted by our DFT code's difference from it on single points in r²SCAN. The HSE06 value comes from the same code and supercells as its levels, with no dispersion forces. The rev-vdW-DF2 value comes from single points in VASP on r²SCAN's structures and spins, at each charge within 0.5 eV of the lowest in r²SCAN. HSE06's and rev-vdW-DF2's formation energies haven't been checked against measurements.", "r²SCAN": {"program": "VASP, shifted towards our DFT code", "charge": -1, "energy_eV": 0.61}, "HSE06": {"program": "our DFT code", "charge": -1, "energy_eV": 0.79, "by_charge_with_fermi_level_at_valence_band_top_eV": {"0": 1.67, "−1": 1.94}}, "rev-vdW-DF2": {"program": "VASP, shifted towards our DFT code", "charge": -1, "energy_eV": 0.59}, "agreement": {"on_the_sign": "they agree", "spread_eV": 0.2, "spread_as_percent_of_the_mean_size": 30}}, "explaining_quantities": {"about": "These are for the first supercell, and the charges that came out stable, except those whose energy is only an estimate. Each functional relaxes from the last one's structure, and stops once it's predicted to gain under 8 meV more (16 in r²SCAN, after its first step), so distances may be a few hundredths of an Å off its own minimum, or still the last one's. One k-point can split bonds that should be equal, by as much as 6% for a soft centre in a narrow gap, and so a splitting of that size doesn't show a real distortion. A guest's move off its site may be false too. Orbitals are Kohn–Sham ones at the supercell's one k-point, which misses the band edges, and count from that functional's own valence-band top with no correction for the cell's charge, so they aren't transition levels. The nearest atoms needn't all be bonded.", "host_band_edges_on_r²SCAN's_structure_with_the_mean_potentials_aligned": {"r²SCAN": {"valence_band_top_eV": 0.0, "conduction_band_bottom_eV": 1.89}, "HSE06": {"valence_band_top_eV": -0.26, "conduction_band_bottom_eV": 2.03}}, "host_static_permittivity_in_r²SCAN_principal_values": [10.9, 10.9, 10.9], "r²SCAN": {"moments_and_shares": "within VASP's atomic spheres", "nearest_atoms_of_the_replaced_atom_Å": {"P": [2.36, 2.36, 2.36, 2.36]}, "by_charge": {"0": {"nearest_atoms_Å": {"P": [2.68, 2.7, 2.71, 2.71]}, "guest_off_its_site_Å": 0.33, "largest_move_of_a_host_atom_Å": 0.67, "the_cell's_moment_μB": 1, "moment_on_the_guest_μB": 0.04, "highest_filled_orbital": {"eV": -0.24, "percent_on_the_guest": 8}, "lowest_empty_orbital": {"eV": 0.09, "percent_on_the_guest": 7}}, "-1": {"nearest_atoms_Å": {"P": [2.67, 2.67, 2.68, 2.68]}, "guest_off_its_site_Å": 0.05, "largest_move_of_a_host_atom_Å": 0.34, "the_cell's_moment_μB": 0, "highest_filled_orbital": {"eV": -0.13, "percent_on_the_guest": 8}, "lowest_empty_orbital": {"eV": 2.18, "percent_on_the_guest": 2}}}}, "HSE06": {"moments_and_shares": "Hirshfeld's and Voronoi's, in our DFT code", "nearest_atoms_of_the_replaced_atom_Å": {"P": [2.36, 2.36, 2.36, 2.36]}, "by_charge": {"0": {"nearest_atoms_Å": {"P": [2.66, 2.67, 2.67, 2.71]}, "guest_off_its_site_Å": 0.31, "largest_move_of_a_host_atom_Å": 0.66, "the_cell's_moment_μB": 1, "moment_on_the_guest_μB": 0.08, "highest_filled_orbital": {"eV": -0.34, "percent_on_the_guest": 6}, "lowest_empty_orbital": {"eV": 0.46, "percent_on_the_guest": 8}}, "-1": {"nearest_atoms_Å": {"P": [2.64, 2.65, 2.65, 2.65]}, "guest_off_its_site_Å": 0.04, "largest_move_of_a_host_atom_Å": 0.31, "the_cell's_moment_μB": 0, "highest_filled_orbital": {"eV": -0.23, "percent_on_the_guest": 7}, "lowest_empty_orbital": {"eV": 2.6, "percent_on_the_guest": 2}}}}, "DD-RSH-CAM": {"moments_and_shares": "Hirshfeld's and Voronoi's, in our DFT code", "nearest_atoms_of_the_replaced_atom_Å": {"P": [2.37, 2.37, 2.37, 2.37]}, "by_charge": {"0": {"nearest_atoms_Å": {"P": [2.67, 2.68, 2.68, 2.7]}, "guest_off_its_site_Å": 0.34, "largest_move_of_a_host_atom_Å": 0.67, "the_cell's_moment_μB": 1, "moment_on_the_guest_μB": 0.08, "highest_filled_orbital": {"eV": -0.3, "percent_on_the_guest": 6}, "lowest_empty_orbital": {"eV": 0.62, "percent_on_the_guest": 8}}, "-1": {"nearest_atoms_Å": {"P": [2.65, 2.65, 2.66, 2.66]}, "guest_off_its_site_Å": 0.04, "largest_move_of_a_host_atom_Å": 0.31, "the_cell's_moment_μB": 0, "highest_filled_orbital": {"eV": -0.19, "percent_on_the_guest": 7}, "lowest_empty_orbital": {"eV": 2.72, "percent_on_the_guest": 2}}}}}, "structure": {"host": {"relaxed_in": "r²SCAN", "relaxed_by": "our DFT code", "cell": {"a": 5.459}, "sites": [["Ga", "3c", 0, 0.5, 0.5], ["Al", "1a", 0, 0, 0], ["P", "4e", 0.25, 0.25, 0.25]], "starting_structure": "an ordered model of a disordered alloy, made by putting other elements into a structure from the Materials Project or the Crystallography Open Database and relaxing it with the learned potential PET-OMat"}, "defect_in_r²SCAN": {"supercell_vectors_Å": [[-5.459, -5.459, 5.459], [-5.459, 5.459, 5.459], [-5.459, 0.0, -10.919]], "the_16_nearest_atoms_from_the_guest_by_charge_Å": {"0": [["P", -1.66, 1.25, -1.7], ["P", -1.62, -1.74, 1.29], ["P", 1.3, -1.73, -1.63], ["P", 1.61, 1.5, 1.59], ["Al", -0.19, 2.59, 2.65], ["Ga", 2.68, 2.57, -0.22], ["Ga", 2.67, -0.3, 2.65], ["Ga", -2.92, 2.5, -0.21], ["Al", -0.18, 2.51, -2.95], ["Ga", -2.91, -0.29, 2.55], ["Ga", 2.59, -0.29, -2.92], ["Al", -0.18, -3.01, 2.57], ["Ga", 2.59, -3.01, -0.21], ["Ga", -2.9, -0.24, -2.94], ["Ga", -2.9, -3.02, -0.16], ["Al", -0.14, -3.01, -2.92]], "-1": [["P", 1.56, 1.51, 1.55], ["P", -1.54, 1.51, -1.58], ["P", -1.51, -1.61, 1.52], ["P", 1.52, -1.6, -1.53], ["Ga", -2.76, -0.08, 2.73], ["Ga", -2.77, 2.73, -0.04], ["Al", 0.03, 2.74, 2.76], ["Ga", 2.79, 2.73, 0.01], ["Al", -0.02, 2.74, -2.79], ["Ga", 2.77, -0.08, -2.75], ["Ga", 2.78, -0.03, 2.77], ["Ga", -2.76, -0.03, -2.79], ["Al", -0.01, -2.83, 2.76], ["Ga", -2.77, -2.84, 0.01], ["Ga", 2.78, -2.83, -0.04], ["Al", 0.03, -2.83, -2.78]]}}}, "notes": {"on all the methods": ["Charges from +3 to −1 were calculated, in a supercell of 48 atoms whose images lie 9.5 Å apart. There, at one mean-value k-point, away from Γ, VASP relaxed 39 defect structures with PBEsol, and then, with r²SCAN, the best at each charge that the defect held. A relaxation stops, often at its first step in the second functional, once it is predicted to gain under 4 meV more in the first or 8 meV in the second (16 after its first step), and that gain is counted. One that runs out of steps may have up to 50 meV left. The size correction (after Kumagai and Oba) uses a static permittivity of 10.9. Of the structures in PBEsol, 16 began from random distortions, at charges of 0 and −1. Where PBEsol left other forms near the best there, the lowest few were relaxed in r²SCAN too. Last, three in PBEsol began from the best structure of a nearby charge. That stage found no clearly lower state that is counted.", "Only the nearest neighbours are listed, so longer bonds may be left out.", "Every value leaves out spin–orbit coupling, which in r²SCAN narrows the host's gap by 0.02 eV (1%).", "The host was relaxed with its symmetry kept. On a coarser k-mesh that both codes took, VASP's gap with the supercell's PAW files differs from our DFT code's in HSE06 by +0.000 eV (+0.0%), and in DD-RSH-CAM by +0.007 eV (+0.3%).", "DD-RSH-CAM's share of exact exchange comes from the electronic permittivity in r²SCAN, and wasn't made self-consistent. Fitted to the screening in the random-phase approximation on r²SCAN's bands, its inverse range is 1.25 Å⁻¹.", "The search can still miss a lower structure. In 91 settled defects of a random sample, twelve further random starting structures at each charge that they held lowered the least energy at some Fermi level by over 0.1 eV in 11, in r²SCAN's first supercell. The median of those falls was 0.4 eV (17% of the gap), and the largest 1.9 eV. Counting unstable charges too, 27 of 424 states fell by over 0.1 eV. This record's values include no such further random structures.", "To scale any error here, 0.1 eV is 4.4% of this crystal's gap in HSE06. The tests and other runs of ours that the methods' notes cite mostly used earlier builds of the programs."], "on r²SCAN": ["Aligned by the mean electrostatic potential, HSE06's valence-band top lies 0.26 eV below r²SCAN's, and its conduction-band bottom 0.14 eV above r²SCAN's, whose gap is 1.89 eV with the supercell's settings. Unless it is said below, a deep level stays put while those edges move, so its depth changes by that edge's shift.", "With r²SCAN, VASP also relaxed the states that are stable or nearly so in a larger supercell, of 96 atoms whose images lie 13.4 Å apart, and corrected them likewise. That changed their energies by +0.03 eV at 0, +0.07 eV at 0 with the hole trapped and +0.10 eV at −1. The results include those changes, while the structures and the relaxation that follows a capture are the first cell's. Any other charge takes the change of the nearest one that was repeated without a trapped carrier. Counting from the valence-band top, the first cell alone gave (0/−1) at 0.33 eV.", "At a charge of −1, it has 4 P at 2.68 Å, where Ga had 4 P at 2.36 Å. At a charge of 0, with one unpaired electron and 46% of the atoms' spin on one P, it has 4 P at 2.68 to 2.71 Å, where Ga had 4 P at 2.36 Å, and lies 0.3 Å off the site.", "These energies put the crystal 3 meV per atom above its competing phases of other formulas, which is within the functional's error, so it is taken as level with them, which narrows the chemical potentials' range or fixes them.", "The atoms then move, by 3.2 amu^½ Å in mass-weighted distance, and give 0.21 eV to phonons, so the emission peaks at 1.70 eV. By the forces that set off that motion, the phonons' mean energy is 28 meV, and so the Huang–Rhys factor is 7.6. That makes the band 0.18 eV wide at half its height in the cold, and 0.26 eV at 300 K. The two states' parabolas cross 3.4 eV up, which is the classical barrier to capture without light. Any error in HSE06's gap passes into these energies. Stiff modes rule the phonons' mean energy, so the Huang–Rhys factor is a lower bound. In our tests of an earlier version of this method in GaN, emission peaks were 0.15 to 0.9 eV too low, or 4 to 26% of its gap.", "These numbers aren't settled, and are only for information. With the Fermi level at the valence-band top, the formation energy came out at 3.56 eV at a charge of +1.", "With the Fermi level at the valence-band top, the formation energy is 5.57 eV at a charge of +3 and 4.50 eV at +2. By these runs those charges are never stable, and in a larger cell the defect may not keep them.", "The supercell's shape and volume were held, and the strain around this Ca reaches its images, so the formation energies may be too high or too low.", "The chemical potentials rest on energies at 0 K in r²SCAN, by our DFT code, of the elements, the host and any competing phases, each relaxed within its symmetry and searched for lower magnetic states in small cells. Those phases were picked from lists of known and predicted crystals by earlier calculations and learned potentials' estimates, so one may have been missed. Unmeasured cells that seem to be only the host with a little of the guest weren't counted."], "on HSE06": ["Our DFT code then relaxed the perfect cell and seven of the defect's structures in HSE06, on the same lattice. The perfect cell's atoms hardly moved. The valence-band top and the gap of 2.29 eV are HSE06's by our DFT code for the crystal's own cell, whose atoms were relaxed likewise, but on a k-mesh and with its symmetry kept. That hardly changed the gap.", "At each structure's end our DFT code searched for a lower electronic state, with the net spin free. The atoms were held in that search, so it can miss a state that is lower only once they have moved. At a charge of +3 the state that counts is that search's, with opposed moments and no net spin, and lies 0.27 eV below the state with no net spin from which the search began, which is part of its gain on relaxing.", "With r²SCAN, VASP also relaxed the states that are stable or nearly so in a larger supercell, of 96 atoms whose images lie 13.4 Å apart, and corrected them likewise. That changed their energies by +0.03 eV at 0 and +0.10 eV at −1. HSE06 wasn't run in that cell, and its energies at those charges are given the same changes. Any other charge takes the change of the nearest one that was repeated without a trapped carrier. Where its own hole is spread and not trapped, that state takes the change of the one without it.", "As the Fermi level rises through the gap, the defect's charge goes from 0 to −1. (0/−1) lies 0.27 eV above the valence-band top and 2.02 eV below the conduction-band bottom. No positive state was found to be stable in the gap (though the crossing (+1/0) lies only 0.15 eV inside the valence band).", "Counting from the valence-band top, the study from r²SCAN's energies, in the same gap, has (0/−1) at 0.37 eV.", "At a charge of −1, it has 4 P at 2.65 Å, where Ga had 4 P at 2.36 Å. At a charge of 0, with one unpaired electron and 47% of the atoms' spin on one P, it has 4 P at 2.66 to 2.71 Å, where Ga had 4 P at 2.36 Å, and lies 0.3 Å off the site.", "The defect's own relaxation in HSE06 gained 0.29 eV at +3, 0.02 eV at +2, 0.09 eV at +1, 0.01 eV at 0 and 0.01 eV at −1.", "At a charge of 0 the defect can capture an electron from the conduction-band bottom, which frees 2.02 eV. The atoms then move, by 3.2 amu^½ Å in mass-weighted distance, and give 0.23 eV to phonons, so the emission peaks at 1.78 eV. By the forces that set off that motion, the phonons' mean energy is 30 meV, and so the Huang–Rhys factor is 7.9. That makes the band 0.20 eV wide at half its height in the cold, and 0.27 eV at 300 K. The two states' parabolas cross 3.4 eV up, which is the classical barrier to capture without light. Any error in HSE06's gap passes into these energies. Stiff modes rule the phonons' mean energy, so the Huang–Rhys factor is a lower bound. This hybrid's light, as it's calculated here, wasn't checked against measurement.", "The search can miss holes that are trapped on separate anions, and the hybrid was given a further start for them only where its notes say so, on one choice of atoms. So a state with several holes may lie lower than any here, by some tenths of an eV or more, which would move or add levels on the valence band's side."], "on DD-RSH-CAM": ["Our DFT code then relaxed the perfect cell and eight of the defect's structures in DD-RSH-CAM, on the same lattice. The perfect cell's atoms moved by up to 0.01 Å, which gained 0.01 eV, and the defect's structures were given the same moves beforehand. The valence-band top and the gap of 2.38 eV are DD-RSH-CAM's by our DFT code for the crystal's own cell, whose atoms were relaxed likewise, but on a k-mesh and with its symmetry kept. That widened the gap by 0.01 eV. DD-RSH-CAM's share of exact exchange falls from 100% at short range to 11% at long range, which is the inverse of the crystal's electronic permittivity, and is half way between at 0.4 Å.", "At each structure's end our DFT code searched for a lower electronic state, with the net spin free. The atoms were held in that search, so it can miss a state that is lower only once they have moved. At a charge of +3 the state that counts is that search's, with opposed moments and no net spin, and lies 0.23 eV below the state with no net spin from which the search began, which is part of its gain on relaxing.", "At a charge of +1 the defect was also relaxed from the structure and spin that it has in HSE06, which gave the state that counts, whose gain on relaxing is from there.", "With r²SCAN, VASP also relaxed the states that are stable or nearly so in a larger supercell, of 96 atoms whose images lie 13.4 Å apart, and corrected them likewise. That changed their energies by +0.03 eV at 0 and +0.10 eV at −1. DD-RSH-CAM wasn't run in that cell, and its energies at those charges are given the same changes. Any other charge takes the change of the nearest one that was repeated without a trapped carrier. Where its own hole is spread and not trapped, that state takes the change of the one without it.", "As the Fermi level rises through the gap, the defect's charge goes from 0 to −1. (0/−1) lies 0.38 eV above the valence-band top and 1.99 eV below the conduction-band bottom. No positive state was found to be stable in the gap (though the crossing (+1/0) lies only 0.05 eV inside the valence band).", "Counting from the valence-band top, the study from r²SCAN's energies, in HSE06's gap of 2.3 eV, has (0/−1) at 0.37 eV.", "At a charge of −1, it has 4 P at 2.65 Å, where Ga had 4 P at 2.37 Å. At a charge of 0, with one unpaired electron and 46% of the atoms' spin on one P, it has 4 P at 2.67 to 2.70 Å, where Ga had 4 P at 2.37 Å, and lies 0.3 Å off the site.", "The defect's own relaxation in DD-RSH-CAM gained 0.25 eV at +3, 0.03 eV at +2, 0.01 eV at +1, 0.02 eV at 0 and 0.02 eV at −1.", "At a charge of 0 the defect can capture an electron from the conduction-band bottom, which frees 1.99 eV. The atoms then move, by 3.4 amu^½ Å in mass-weighted distance, and give 0.22 eV to phonons, so the emission peaks at 1.77 eV. By the forces that set off that motion, the phonons' mean energy is 29 meV, and so the Huang–Rhys factor is 7.8. That makes the band 0.19 eV wide at half its height in the cold, and 0.26 eV at 300 K. The two states' parabolas cross 3.5 eV up, which is the classical barrier to capture without light. Any error in DD-RSH-CAM's gap passes into these energies. Stiff modes rule the phonons' mean energy, so the Huang–Rhys factor is a lower bound. This hybrid's light, as it's calculated here, wasn't checked against measurement.", "The search can miss holes that are trapped on separate anions, and the hybrid was given a further start for them only where its notes say so, on one choice of atoms. So a state with several holes may lie lower than any here, by some tenths of an eV or more, which would move or add levels on the valence band's side."]}, "run_times": ["HSE06 single point, with a search for lower states, in our DFT code, 2 runs (48 atoms): 62 to 96 s each on 8 vCPUs (AMD EPYC).", "HSE06 relaxation, with a search for lower states, in our DFT code, 8 runs (48 atoms): 35 to 701 s each on 8 vCPUs (AMD EPYC, Intel Xeon).", "HSE06 band edges of the host in our DFT code (8 atoms): 6 s on 16 vCPUs (AMD EPYC).", "HSE06 relaxation of the host's own cell in our DFT code (8 atoms): 9 s on 8 vCPUs (AMD EPYC).", "HSE06 band edges of the host in our DFT code (8 atoms): 7 s on 8 vCPUs (AMD EPYC).", "DD-RSH-CAM single point, with a search for lower states, in our DFT code, 2 runs (48 atoms): 88 to 89 s each on 8 vCPUs (AMD EPYC, Intel Xeon).", "DD-RSH-CAM relaxation, with a search for lower states, in our DFT code, 9 runs (48 atoms): 55 to 389 s each on 8 vCPUs (AMD EPYC, Intel Xeon).", "DD-RSH-CAM band edges of the host in our DFT code (8 atoms): 7 s on 16 vCPUs (AMD EPYC).", "DD-RSH-CAM relaxation of the host's own cell in our DFT code (8 atoms): 35 s on 8 vCPUs (Intel Xeon).", "DD-RSH-CAM band edges of the host in our DFT code (8 atoms): 15 s on 8 vCPUs (AMD EPYC).", "HSE06 single point of a reference in our DFT code, 2 runs (1 to 4 atoms): 12 to 23 s each on 8 vCPUs (AMD EPYC).", "r²SCAN single point, with a search for lower states, in our DFT code, 3 runs (48 atoms): 21 to 36 s each on 8 vCPUs (AMD EPYC, Intel Xeon).", "r²SCAN single point of a reference in our DFT code, 2 runs (1 to 4 atoms): 4 to 6 s each on 8 vCPUs (AMD EPYC)."]}